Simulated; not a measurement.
{"formula": "Pd12InGa3", "space_group": "P4/mmm", "property": "orbital make-up of the electronic states", "method": {"name": "r²SCAN, with Löwdin's projections of the states", "program": "our DFT code", "known_error": "In our tests on 61 crystals, our DFT code and VASP agreed within 0.05 eV on a centre and 1 point on a share nine times in ten, but another choice of orbitals often changes a share by 10 to 60% of itself, and typically moves a centre by 0.1 eV, or by 0.3 for an early metal's d and 0.7 for a metal's p."}, "notes": ["Our DFT code projects the states on free atoms' orbitals, made orthogonal by Löwdin's method, and our own script averages over energy, so counts and shares are approximate.", "A shell's centre is the mean energy of the middle 80% of its filled states, over all its element's atoms, and its marks are the means around their 10% and 90% points. Its count includes its share of the bonds, so a formally empty shell has one too.", "Energies are from the Fermi level, and states are counted down to −12 eV, or −17 for In 5s, In 5p, Ga 4s and Ga 4p. A shell may have gaps between its marks, so its centre is a mean and needn't be a level. Weight in a distant band can pull a mark far out, and the centre too.", "Densities of states are of both spins, and are converged to about 5%, except beside narrow peaks and in dips. Those at the Fermi level are averaged over about 0.1 eV, so beside a steep edge they take in its tail.", "The rest of the states lies in shells that aren't named, such as most elements' outer s, or in no orbital, as between the atoms. Most metals' empty p shells aren't projected on, so their neighbours' counts and shares take in part of that weight.", "These states are calculated without spin–orbit coupling, which would split In 5p."], "values": {"filled_shells": {"Pd 4d": {"electrons_per_atom": 9.3, "centre_eV": -2.65, "lower_mark_eV": -4.6, "upper_mark_eV": -0.8}, "In 5s": {"electrons_per_atom": 1.1, "centre_eV": -6.05, "lower_mark_eV": -7.8, "upper_mark_eV": -0.7}, "In 5p": {"electrons_per_atom": 1.9, "centre_eV": -3.64, "lower_mark_eV": -5.8, "upper_mark_eV": -1.2}, "Ga 4s": {"electrons_per_atom": 1.2, "centre_eV": -6.48, "lower_mark_eV": -8.3, "upper_mark_eV": -0.6}, "Ga 4p": {"electrons_per_atom": 1.9, "centre_eV": -3.83, "lower_mark_eV": -5.7, "upper_mark_eV": -1.3}}, "states_at_the_fermi_level_per_eV_per_atom": 0.78, "mean_states_per_eV_per_atom_in_ranges_from_the_fermi_level": {"−1.5 to 0 eV": 1.27, "−0.3 to 0 eV": 1.06, "0 to 0.3 eV": 0.56, "0 to 1.5 eV": 0.24}, "shares_at_the_fermi_level_percent": {"Pd 4d": 78, "Ga 4s": 5, "Ga 4p": 4, "In 5s": 1, "In 5p": 1, "the rest": 11}, "states_at_the_fermi_level_per_eV_per_atom_of_its_element": {"Pd 4d": 0.8, "In 5s": 0.17, "In 5p": 0.16, "Ga 4s": 0.21, "Ga 4p": 0.15}}, "structure": {"cell": {"a": 3.93, "c": 15.531}, "sites": [["Pd", "1a", 0, 0, 0], ["Pd", "1b", 0, 0, 0.5], ["Pd", "2g", 0, 0, 0.2551], ["Pd", "4i", 0, 0.5, 0.1327], ["Pd", "4i", 0, 0.5, 0.3775], ["In", "1c", 0.5, 0.5, 0], ["Ga", "1d", 0.5, 0.5, 0.5], ["Ga", "2h", 0.5, 0.5, 0.2547]], "relaxed_in": "r²SCAN", "starting_structure": "a calculated one from the Alexandria database"}, "ground_state": {"method": "r²SCAN", "program": "our DFT code", "energy_above_hull_meV_per_atom": 56, "magnetic_order": "none"}, "notes_on_the_results": {"notes": ["Within 1.5 eV of the Fermi level the density of states, per eV and atom and averaged over about 0.1 eV, is highest (2.37) at the lower end of that range. Within 1.5 eV of the Fermi level it is lowest (0.12) at +0.85 eV."]}, "run_times": {"this_property": ["Our DFT code, r²SCAN single point with density of states (16 atoms, 243 k-points, 1,445-point k-mesh for the density of states): 37 s on 16 vCPUs (Intel Xeon)."]}}